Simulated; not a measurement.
{"material": "Pt₃In on Ge(111)", "family": "metallic compounds on silicon and germanium", "design": {"semiconductor": "Ge", "face": "(111)", "contact": "Pt3In"}, "name": "Pt₃In on Ge(111)", "semiconductor": "Ge", "semiconductor_face": "(111)", "contact": "Pt3In", "contact_structure": "relaxed from COD 9009698", "contact_space_group": "Pm-3m", "spin": "none, so any magnetic order is left out", "terminating_element": null, "segregated_element": null, "method": "Periodic cells of alternating semiconductor and contact, each with two interfaces and its own orientation of the contact, which takes the strain. The learned potential PET-MAD chose each cell's endings and arrangement. Our DFT code then relaxed all but the semiconductor's middle in r²SCAN (PAW, 480 eV). A barrier joins r²SCAN's Fermi level to the bulk's HSE06 band edges through the electrostatic potential in that middle, with spin–orbit coupling in the valence edge. It and the interface energy are means of the cell's two interfaces. The interface energy is against the bulk semiconductor and the strained contact, whose strain energy is the learned potential's, at the chemical potentials given, which are in the middle of any range that is left free, and against the pure element for any added atoms. That with no reservoir has each cell at the potentials that favour it least, of those that the two crystals allow. A relaxation has settled once its forces are under 0.12 eV/Å and the next step promises under 0.03 eV, or once they are under 0.35 eV/Å and two steps have gained under 0.03 eV.", "check_against_measurements": {"summary": "This method failed its comparison with measurements on such contacts. Against published barriers of 12 compound contacts on Si and Ge, half of them sputtered nitrides and most with one reading, it was 0.30 eV off (root mean square). The difference between two contacts was 0.36 eV off, which is worse than the 0.26 eV of predicting none, and had the right sign in only 7 of 18 pairs that differ by 0.2 eV or more. Three of the nitrides, including the worst miss, had an amorphous layer at the interface, which the calculation lacks, but it fails without them too. SiGe and interface energies are unchecked. So these values are this method's, and aren't known to be a real contact's.", "properties": {}}, "known_limit": "In the comparison with measurements, six of the seven contacts on Ge whose electron barriers were calculated under 0.35 eV measure 0.49 to 0.60 eV. So a low calculated electron barrier on Ge, or a high one for holes, is probably not a real contact's.", "notes": ["every interface is clean and at 0 K; the search lets the outer 3 to 4 Å of each crystal mix, which for a reactive metal can take up most or all of the contact, as that may be only 11 Å thick", "the search is short and can miss the lowest arrangement, and the barriers have no image lowering or band bending", "the k-mesh is shifted to leave out the zone's centre, so states at a band's very edge aren't sampled; a negative barrier means that the Fermi level lies in the band, and its size is rough", "VASP supplied the band edges' small steps from the k-mesh to the true extrema, and the spin–orbit shift"], "caution": "Some of these results are doubtful; see the notes after them.", "electron_barrier_eV": 0.71, "hole_barrier_eV": -0.05, "hse06_band_gap_eV": 0.65, "interface_energy_J_per_m2": -1.14, "interface_energy_with_no_reservoir_J_per_m2": -1.1, "values_are": "means over the cells", "cells_without_a_result": 0, "barrier_standard_error_eV": 0.1, "barrier_standard_error_is": "from the 0.14 eV by which such a contact's cells usually scatter", "chemical_potentials_against_the_elements_eV": {"Ge": 0.0, "Pt": -0.29, "In": -0.87}, "cells": [{"contact_face": "(111)", "contact_strains_percent": [-6.5, -6.5], "area_angstrom2": 97.6, "formula": "Ge106In24Pt73", "electron_barrier_eV": 0.75, "hole_barrier_eV": -0.1, "interface_energy_J_per_m2": -1.15, "k_mesh": [4, 4, 1], "largest_force_eV_per_angstrom": 0.08, "relaxation_settled": true, "thickest_mixed_layer_angstrom": 6.3, "contact_atoms": 97, "contact_atoms_over_3.6_angstrom_from_the_semiconductors": 31, "structure_from_the_learned_potential": {"lattice_angstrom": [[-2.007, 10.427, 0.0], [-8.027, -6.951, 0.0], [2.061, 6.295, 40.933]], "species": ["Ge", "Pt", "Pt", "Pt", "In", "Pt", "Pt", "Pt", "In", "Pt", "Pt", "In", "Pt", "In", "Pt", "In", "Pt", "Pt", "In", "Pt", "Pt", "Pt", "Pt", "In", "Ge", "Ge", "Ge", "Ge", "Ge", "In", "Pt", "Pt", "Pt", "Pt", "Pt", "Pt", "Ge", "Pt", "Ge", "Pt", "Ge", "Ge", "Ge", "Ge", "Ge", "Ge", "Ge", "Ge", "Ge", "Ge", "Ge", "Ge", "Ge", "Ge", "Ge", "Ge", "Ge", "Ge", "Ge", "Ge", "Ge", "Ge", "Ge", "Ge", "Ge", "Ge", "Ge", "Ge", "Ge", "Ge", "Ge", "Ge", "Ge", "Ge", "Ge", "Ge", "Ge", "Ge", "Ge", "Ge", "Ge", "Ge", "Ge", "Ge", "Ge", "Ge", "Ge", "Ge", "Ge", "Ge", "Ge", "Ge", "Ge", "Ge", "Ge", "Ge", "Ge", "Ge", "Ge", "Ge", "Ge", "Ge", "Ge", "Ge", "Ge", "Ge", "Ge", "Ge", "Ge", "Ge", "Ge", "Ge", "Ge", "Ge", "Ge", "Ge", "Ge", "Ge", "Ge", "Ge", "Ge", "Ge", "Ge", "Ge", "Ge", "Pt", "Pt", "Pt", "Pt", "Pt", "Pt", "Ge", "Ge", "Ge", "Ge", "Ge", "Ge", "Ge", "Pt", "Pt", "Ge", "Pt", "Pt", "In", "Ge", "Pt", "Pt", "Pt", "In", "Pt", "Pt", "Pt", "In", "In", "Pt", "Ge", "Ge", "Pt", "Pt", "Ge", "Pt", "Pt", "In", "Pt", "In", "Pt", "Pt", "Ge", "In", "Pt", "In", "In", "In", "In", "In", "Pt", "Pt", "Pt", "Pt", "Pt", "Pt", "Pt", "Pt", "Pt", "Pt", "Pt", "Pt", "In", "In", "In", "In", "Pt", "Pt", "Pt", "Pt", "Pt", "Pt", "Pt", "Pt", "Pt", "Pt", "Pt", "Pt"], "cartesian_positions_angstrom": [[-7.642, -1.134, -15.953], [-2.368, -0.44, -16.42], [-4.879, 7.139, -16.101], [-6.875, -5.491, -16.113], [-4.049, 1.732, -16.132], [-3.584, 4.448, -16.206], [-6.83, 2.111, -16.127], [-5.816, -2.875, -15.628], [-9.579, 2.322, -16.234], [-0.897, 3.715, -15.708], [-2.003, 6.632, -15.528], [-6.186, 4.674, -15.475], [-7.75, 0.379, -14.022], [-0.934, 1.132, -14.453], [-3.508, 8.567, -14.204], [-5.513, -1.15, -13.631], [-2.928, 3.278, -13.815], [-5.465, 1.881, -13.732], [-3.824, 5.795, -13.678], [-3.261, 0.204, -13.731], [-7.906, 3.329, -13.806], [-7.069, -4.18, -13.591], [-4.264, -3.661, -13.529], [-0.757, 4.89, -13.16], [-9.562, 1.662, -12.801], [-7.007, 4.859, -12.074], [-3.71, 1.934, -11.889], [-2.344, -1.501, -11.909], [-8.011, -4.566, -11.39], [-6.727, 1.948, -11.303], [-9.107, 3.493, -11.189], [-4.893, 6.714, -11.102], [-4.376, -0.298, -11.076], [-5.822, -3.459, -11.063], [-4.976, 3.912, -11.007], [-2.118, 3.575, -10.986], [-2.666, 5.922, -10.781], [-8.568, 0.07, -11.144], [-6.567, -1.214, -10.765], [-1.748, 0.641, -10.87], [-10.001, 3.434, -8.831], [-5.918, 3.52, -8.705], [-4.033, -0.03, -8.656], [-4.102, 6.911, -8.662], [-5.982, -3.505, -8.632], [-1.973, 3.483, -8.566], [-8.081, -0.007, -8.624], [-1.973, 1.126, -7.844], [-2.078, 8.117, -7.833], [-8.01, 4.592, -7.845], [-6.018, 1.184, -7.811], [-4.034, -2.315, -7.755], [-3.974, 4.639, -7.728], [-7.985, -2.333, -7.759], [-8.027, -2.317, -5.325], [-2.007, 8.11, -5.325], [-6.02, 1.158, -5.325], [-8.027, 4.634, -5.325], [-2.007, 1.158, -5.325], [-4.013, 4.634, -5.325], [-4.013, -2.317, -5.325], [-6.02, -1.158, -4.506], [-8.027, 2.317, -4.506], [-4.013, 2.317, -4.506], [-6.02, 5.793, -4.506], [-8.027, -4.634, -4.506], [-2.007, 5.793, -4.506], [-2.007, -1.158, -4.506], [-6.02, -1.158, -2.048], [-8.027, 2.317, -2.048], [-4.013, 2.317, -2.048], [-6.02, 5.793, -2.048], [-8.027, -4.634, -2.048], [-2.007, 5.793, -2.048], [-2.007, -1.158, -2.048], [-4.013, 0.0, -1.229], [-6.02, 3.476, -1.229], [-2.007, 3.476, -1.229], [-4.013, 6.951, -1.229], [-6.02, -3.476, -1.229], [-8.027, 0.0, -1.229], [-2.007, 10.427, -1.229], [-4.013, 0.0, 1.229], [-6.02, 3.476, 1.229], [-2.007, 3.476, 1.229], [-4.013, 6.951, 1.229], [-6.02, -3.476, 1.229], [-8.027, 0.0, 1.229], [0.0, 0.0, 1.229], [-2.007, 1.158, 2.048], [-4.013, 4.634, 2.048], [-8.027, -2.317, 2.048], [-2.007, 8.11, 2.048], [-4.013, -2.317, 2.048], [-6.02, 1.158, 2.048], [-8.027, 4.634, 2.048], [-2.007, 1.158, 4.506], [-4.013, 4.634, 4.506], [-8.027, -2.317, 4.506], [-2.007, 8.11, 4.506], [-4.013, -2.317, 4.506], [-6.02, 1.158, 4.506], [-8.027, 4.634, 4.506], [-8.027, -4.634, 5.325], [-2.007, 5.793, 5.325], [-6.02, -1.158, 5.325], [-8.027, 2.317, 5.325], [-2.007, -1.158, 5.325], [-4.013, 2.317, 5.325], [-6.02, 5.793, 5.325], [-1.981, 5.792, 7.759], [-6.03, -1.148, 7.744], [-8.014, -4.597, 7.773], [-6.039, 5.731, 7.772], [-4.043, 2.288, 7.786], [-7.991, 2.35, 7.845], [-2.028, -1.148, 7.85], [-4.027, 6.878, 8.556], [-5.989, -3.422, 8.618], [-2.047, 3.478, 8.598], [-8.005, -0.001, 8.643], [-8.024, -6.903, 8.64], [-4.089, -0.023, 8.725], [-5.956, 3.474, 8.814], [-3.845, 5.71, 10.79], [-5.915, -2.97, 11.027], [-7.431, -0.17, 11.031], [-0.114, 0.334, 11.039], [-2.409, 3.522, 11.027], [-5.343, 3.825, 11.233], [-4.571, -0.297, 11.163], [-8.069, -4.127, 11.279], [-2.5, 0.994, 11.066], [-9.176, 1.583, 11.42], [-7.29, 5.194, 11.656], [-6.166, 1.68, 12.217], [-1.296, 5.632, 12.07], [-3.432, -2.339, 11.92], [-3.051, 7.369, 12.472], [-8.226, 3.368, 13.007], [-3.686, 2.928, 13.128], [-5.466, 5.984, 13.216], [-2.08, -0.493, 13.108], [-6.267, -1.367, 13.278], [-8.328, -5.766, 13.709], [-6.172, -4.036, 13.84], [-4.465, 0.713, 13.972], [-1.024, 3.586, 13.562], [-9.875, 1.753, 14.627], [-6.965, 1.614, 14.677], [-8.655, -0.705, 14.453], [-2.656, -2.717, 15.175], [-6.902, 4.427, 15.249], [-3.212, 5.453, 14.702], [-4.509, 3.165, 15.445], [-2.726, -0.317, 15.478], [-5.021, -2.891, 15.762], [-7.937, -4.468, 15.878], [-6.21, -0.76, 15.923], [-2.226, 3.171, 16.441], [-2.93, 8.642, 17.149], [-1.81, 5.62, 17.033], [-8.143, 0.941, 17.068], [-6.493, 3.103, 17.603], [-4.643, 1.041, 17.2], [-1.855, 0.918, 17.368], [-5.592, -4.466, 17.569], [-7.55, -2.323, 17.335], [-9.203, 3.792, 17.516], [-3.884, 3.895, 18.155], [-4.844, 6.396, 17.653], [-5.104, -1.333, 19.789], [-1.122, 2.165, 19.732], [-6.017, 3.855, 20.326], [-2.109, 7.363, 19.475], [-5.617, 1.327, 19.655], [-1.627, 4.714, 19.636], [-4.542, -3.932, 20.042], [-0.605, -0.426, 19.749], [-3.161, 0.435, 19.686], [-7.066, -3.11, 19.585], [-3.981, 5.646, 20.389], [-8.105, 2.15, 19.744], [-3.509, 2.958, 20.789], [-7.584, -0.478, 19.297], [-2.586, -2.198, 19.662], [-6.544, -5.661, 20.075], [-6.243, -4.083, 22.627], [-2.186, -0.581, 22.189], [-7.185, 1.016, 23.08], [-2.789, 4.836, 23.355], [-6.712, -1.503, 22.083], [-2.645, 1.908, 23.155], [-7.638, 3.715, 22.598], [-3.591, 7.254, 22.602], [-4.15, -2.326, 22.351], [-0.188, 1.096, 22.254], [-5.129, 2.923, 23.004], [-1.141, 6.343, 21.858], [-4.717, 0.403, 22.072], [-0.766, 3.68, 22.07], [-5.604, 5.529, 22.64], [-1.542, 8.926, 22.14]]}, "structure_relaxed_in_r2scan": {"lattice_angstrom": [[-2.007, 10.427, 0.0], [-8.027, -6.951, 0.0], [1.993, 6.298, 40.969]], "species": ["Ge", "Pt", "Pt", "Pt", "In", "Pt", "Pt", "Pt", "In", "Pt", "Pt", "In", "Pt", "In", "Pt", "In", "Pt", "Pt", "In", "Pt", "Pt", "Pt", "Pt", "In", "Ge", "Ge", "Ge", "Ge", "Ge", "In", "Pt", "Pt", "Pt", "Pt", "Pt", "Pt", "Ge", "Pt", "Ge", "Pt", "Ge", "Ge", "Ge", "Ge", "Ge", "Ge", "Ge", "Ge", "Ge", "Ge", "Ge", "Ge", "Ge", "Ge", "Ge", "Ge", "Ge", "Ge", "Ge", "Ge", "Ge", "Ge", "Ge", "Ge", "Ge", "Ge", "Ge", "Ge", "Ge", "Ge", "Ge", "Ge", "Ge", "Ge", "Ge", "Ge", "Ge", "Ge", "Ge", "Ge", "Ge", "Ge", "Ge", "Ge", "Ge", "Ge", "Ge", "Ge", "Ge", "Ge", "Ge", "Ge", "Ge", "Ge", "Ge", "Ge", "Ge", "Ge", "Ge", "Ge", "Ge", "Ge", "Ge", "Ge", "Ge", "Ge", "Ge", "Ge", "Ge", "Ge", "Ge", "Ge", "Ge", "Ge", "Ge", "Ge", "Ge", "Ge", "Ge", "Ge", "Ge", "Ge", "Ge", "Ge", "Ge", "Pt", "Pt", "Pt", "Pt", "Pt", "Pt", "Ge", "Ge", "Ge", "Ge", "Ge", "Ge", "Ge", "Pt", "Pt", "Ge", "Pt", "Pt", "In", "Ge", "Pt", "Pt", "Pt", "In", "Pt", "Pt", "Pt", "In", "In", "Pt", "Ge", "Ge", "Pt", "Pt", "Ge", "Pt", "Pt", "In", "Pt", "In", "Pt", "Pt", "Ge", "In", "Pt", "In", "In", "In", "In", "In", "Pt", "Pt", "Pt", "Pt", "Pt", "Pt", "Pt", "Pt", "Pt", "Pt", "Pt", "Pt", "In", "In", "In", "In", "Pt", "Pt", "Pt", "Pt", "Pt", "Pt", "Pt", "Pt", "Pt", "Pt", "Pt", "Pt"], "cartesian_positions_angstrom": [[-7.592, -1.116, -16.013], [-2.355, -0.346, -16.368], [-4.767, 7.176, -16.188], [-6.861, -5.427, -16.134], [-4.021, 1.805, -16.176], [-3.586, 4.511, -16.255], [-6.766, 2.092, -16.152], [-5.808, -2.866, -15.633], [-9.526, 2.37, -16.17], [-0.97, 3.782, -15.826], [-1.966, 6.681, -15.56], [-6.185, 4.71, -15.509], [-7.727, 0.319, -14.029], [-0.921, 1.229, -14.515], [-3.463, 8.561, -14.18], [-5.471, -1.128, -13.661], [-2.914, 3.275, -13.874], [-5.404, 1.831, -13.765], [-3.777, 5.792, -13.727], [-3.189, 0.191, -13.716], [-7.775, 3.294, -13.794], [-6.97, -4.254, -13.557], [-4.172, -3.586, -13.54], [-0.703, 4.807, -13.199], [-9.488, 1.666, -12.824], [-6.919, 4.878, -12.142], [-3.702, 2.006, -11.924], [-2.338, -1.464, -11.912], [-8.016, -4.63, -11.406], [-6.705, 1.911, -11.336], [-9.068, 3.456, -11.168], [-4.879, 6.736, -11.093], [-4.342, -0.191, -11.067], [-5.845, -3.542, -11.048], [-5.02, 3.909, -10.901], [-2.106, 3.562, -10.973], [-2.654, 5.903, -10.817], [-8.511, -0.013, -11.177], [-6.474, -1.244, -10.79], [-1.709, 0.629, -10.778], [-10.022, 3.414, -8.828], [-5.957, 3.494, -8.645], [-4.077, -0.013, -8.633], [-4.146, 6.922, -8.664], [-6.021, -3.51, -8.619], [-2.009, 3.49, -8.54], [-8.115, -0.02, -8.648], [-2.001, 1.122, -7.843], [-2.106, 8.098, -7.837], [-8.035, 4.585, -7.834], [-6.074, 1.158, -7.799], [-4.075, -2.305, -7.755], [-4.006, 4.642, -7.723], [-8.008, -2.331, -7.759], [-8.027, -2.317, -5.325], [-2.007, 8.11, -5.325], [-6.02, 1.158, -5.325], [-8.027, 4.634, -5.325], [-2.007, 1.158, -5.325], [-4.013, 4.634, -5.325], [-4.013, -2.317, -5.325], [-6.02, -1.158, -4.506], [-8.027, 2.317, -4.506], [-4.013, 2.317, -4.506], [-6.02, 5.793, -4.506], [-8.027, -4.634, -4.506], [-2.007, 5.793, -4.506], [-2.007, -1.158, -4.506], [-6.02, -1.158, -2.048], [-8.027, 2.317, -2.048], [-4.013, 2.317, -2.048], [-6.02, 5.793, -2.048], [-8.027, -4.634, -2.048], [-2.007, 5.793, -2.048], [-2.007, -1.158, -2.048], [-4.013, 0.0, -1.229], [-6.02, 3.476, -1.229], [-2.007, 3.476, -1.229], [-4.013, 6.951, -1.229], [-6.02, -3.476, -1.229], [-8.027, 0.0, -1.229], [-2.007, 10.427, -1.229], [-4.013, 0.0, 1.229], [-6.02, 3.476, 1.229], [-2.007, 3.476, 1.229], [-4.013, 6.951, 1.229], [-6.02, -3.476, 1.229], [-8.027, 0.0, 1.229], [0.0, 0.0, 1.229], [-2.007, 1.158, 2.048], [-4.013, 4.634, 2.048], [-8.027, -2.317, 2.048], [-2.007, 8.11, 2.048], [-4.013, -2.317, 2.048], [-6.02, 1.158, 2.048], [-8.027, 4.634, 2.048], [-2.007, 1.158, 4.506], [-4.013, 4.634, 4.506], [-8.027, -2.317, 4.506], [-2.007, 8.11, 4.506], [-4.013, -2.317, 4.506], [-6.02, 1.158, 4.506], [-8.027, 4.634, 4.506], [-8.027, -4.634, 5.325], [-2.007, 5.793, 5.325], [-6.02, -1.158, 5.325], [-8.027, 2.317, 5.325], [-2.007, -1.158, 5.325], [-4.013, 2.317, 5.325], [-6.02, 5.793, 5.325], [-1.971, 5.781, 7.763], [-6.026, -1.162, 7.763], [-8.007, -4.618, 7.768], [-6.025, 5.737, 7.764], [-4.037, 2.28, 7.777], [-7.979, 2.368, 7.861], [-2.026, -1.138, 7.838], [-4.016, 6.899, 8.54], [-5.984, -3.45, 8.618], [-2.03, 3.46, 8.555], [-8.011, 0.017, 8.624], [-8.036, -6.916, 8.645], [-4.082, -0.021, 8.722], [-5.935, 3.492, 8.798], [-3.81, 5.722, 10.744], [-5.848, -3.1, 11.038], [-7.439, -0.096, 11.013], [-0.176, 0.335, 11.049], [-2.36, 3.526, 10.991], [-5.276, 3.81, 11.212], [-4.6, -0.273, 11.162], [-8.059, -4.14, 11.264], [-2.541, 1.025, 11.044], [-9.202, 1.603, 11.441], [-7.221, 5.109, 11.671], [-6.146, 1.722, 12.2], [-1.309, 5.664, 12.012], [-3.489, -2.353, 11.885], [-3.099, 7.378, 12.429], [-8.304, 3.405, 13.038], [-3.661, 2.937, 13.135], [-5.444, 5.967, 13.238], [-2.119, -0.507, 13.068], [-6.273, -1.424, 13.201], [-8.402, -5.757, 13.675], [-6.183, -4.102, 13.859], [-4.493, 0.717, 13.931], [-0.996, 3.602, 13.514], [-9.854, 1.68, 14.594], [-7.018, 1.573, 14.62], [-8.628, -0.78, 14.422], [-2.572, -2.71, 15.154], [-6.815, 4.365, 15.214], [-3.201, 5.394, 14.71], [-4.44, 3.056, 15.502], [-2.779, -0.315, 15.424], [-4.962, -2.925, 15.694], [-7.965, -4.507, 15.865], [-6.127, -0.777, 15.838], [-2.194, 3.117, 16.561], [-2.848, 8.593, 17.137], [-1.73, 5.608, 16.996], [-8.068, 0.886, 17.046], [-6.445, 3.048, 17.576], [-4.627, 0.947, 17.284], [-1.851, 0.795, 17.353], [-5.553, -4.458, 17.526], [-7.438, -2.343, 17.249], [-9.159, 3.795, 17.505], [-3.909, 4.016, 18.098], [-4.838, 6.5, 17.623], [-5.13, -1.315, 19.951], [-1.122, 2.185, 19.646], [-6.007, 3.895, 20.266], [-2.089, 7.369, 19.498], [-5.602, 1.357, 19.702], [-1.613, 4.737, 19.614], [-4.549, -3.901, 20.046], [-0.61, -0.418, 19.732], [-3.15, 0.445, 19.77], [-7.069, -3.074, 19.515], [-3.977, 5.669, 20.336], [-8.092, 2.188, 19.69], [-3.492, 2.987, 20.803], [-7.576, -0.441, 19.331], [-2.59, -2.171, 19.65], [-6.551, -5.62, 20.071], [-6.255, -4.092, 22.676], [-2.183, -0.597, 22.267], [-7.205, 1.049, 23.104], [-2.754, 4.836, 23.423], [-6.72, -1.502, 22.23], [-2.643, 1.932, 23.139], [-7.649, 3.706, 22.501], [-3.597, 7.237, 22.613], [-4.17, -2.323, 22.455], [-0.204, 1.104, 22.228], [-5.132, 2.96, 22.998], [-1.126, 6.323, 21.914], [-4.708, 0.424, 22.14], [-0.765, 3.679, 22.016], [-5.617, 5.538, 22.602], [-1.558, 8.912, 22.052]]}}, {"contact_face": "(111)", "contact_strains_percent": [-6.5, -6.5], "area_angstrom2": 97.6, "formula": "Ge109In25Pt72", "electron_barrier_eV": 0.66, "hole_barrier_eV": -0.01, "interface_energy_J_per_m2": -1.13, "rough_electron_barriers_at_the_semiconductors_upper_and_lower_faces_from_the_field_in_its_middle_eV": [0.51, 0.82], "depth_of_the_deepest_atom_whose_bonding_differs_from_the_bulks_angstrom": 4.1, "k_mesh": [4, 4, 1], "largest_force_eV_per_angstrom": 0.066, "relaxation_settled": true, "thickest_mixed_layer_angstrom": 7.3, "contact_atoms": 97, "contact_atoms_over_3.6_angstrom_from_the_semiconductors": 32, "structure_from_the_learned_potential": {"lattice_angstrom": [[-2.007, 10.427, 0.0], [-8.027, -6.951, 0.0], [-4.93, -1.207, 41.724]], "species": ["In", "In", "In", "Pt", "In", "Pt", "Pt", "Pt", "Pt", "Pt", "Pt", "Pt", "Pt", "Ge", "Ge", "Pt", "Pt", "Ge", "Pt", "Ge", "In", "In", "In", "Pt", "Pt", "Ge", "Pt", "Pt", "Pt", "Pt", "Ge", "Pt", "Ge", "Ge", "In", "Pt", "Pt", "Pt", "Ge", "Ge", "Ge", "Pt", "Ge", "Ge", "Pt", "Ge", "Ge", "Ge", "Ge", "Ge", "Ge", "Ge", "Ge", "Ge", "Ge", "Ge", "Ge", "Ge", "Ge", "Ge", "Ge", "Ge", "Ge", "Ge", "Ge", "Ge", "Ge", "Ge", "Ge", "Ge", "Ge", "Ge", "Ge", "Ge", "Ge", "Ge", "Ge", "Ge", "Ge", "Ge", "Ge", "Ge", "Ge", "Ge", "Ge", "Ge", "Ge", "Ge", "Ge", "Ge", "Ge", "Ge", "Ge", "Ge", "Ge", "Ge", "Ge", "Ge", "Ge", "Ge", "Ge", "Ge", "Ge", "Ge", "Ge", "Ge", "Ge", "Ge", "Ge", "Ge", "Ge", "Ge", "Ge", "Ge", "Ge", "Ge", "Ge", "Ge", "Ge", "Ge", "Ge", "Ge", "Ge", "Ge", "Ge", "Ge", "Ge", "Ge", "Ge", "Pt", "Pt", "Pt", "Ge", "Pt", "Ge", "Pt", "Pt", "Pt", "Ge", "Ge", "Ge", "Ge", "Ge", "Ge", "Pt", "Pt", "Pt", "Pt", "Pt", "Pt", "Ge", "In", "Pt", "In", "In", "Pt", "In", "Ge", "In", "Ge", "Pt", "Pt", "Pt", "Pt", "Pt", "In", "Pt", "In", "Pt", "In", "Pt", "In", "Pt", "Ge", "Pt", "Pt", "Pt", "Pt", "In", "In", "In", "In", "Pt", "Pt", "Pt", "Pt", "Pt", "Pt", "Pt", "Pt", "Pt", "Pt", "Pt", "Pt", "In", "In", "In", "In", "Pt", "Pt", "Pt", "Pt", "Pt", "Pt", "Pt", "Pt"], "cartesian_positions_angstrom": [[-5.778, -2.787, -17.52], [-3.177, 5.276, -16.829], [-1.917, 0.328, -17.191], [-7.935, -4.616, -17.434], [-6.274, 2.243, -17.467], [-2.872, 8.184, -17.065], [-6.467, 4.99, -17.447], [-4.653, -0.226, -17.216], [-8.458, -2.091, -16.727], [-8.947, 3.149, -17.158], [-8.252, 0.544, -16.974], [-3.741, 2.444, -16.191], [-5.385, 7.205, -16.073], [-8.337, 5.082, -15.738], [-1.298, 2.908, -15.424], [-1.832, 6.644, -14.881], [-0.504, 0.549, -14.814], [-3.625, 8.524, -14.783], [-5.981, 0.791, -15.049], [-4.39, -1.229, -14.902], [-7.388, -1.383, -14.403], [-5.504, 4.772, -14.774], [-8.38, 2.042, -14.527], [-5.533, -3.482, -14.279], [-2.93, 4.005, -13.953], [-3.998, 1.744, -13.806], [-2.723, -0.226, -13.202], [-8.082, -3.697, -13.178], [-8.718, 4.169, -12.684], [-6.107, 2.716, -13.031], [-2.448, 6.024, -12.596], [-2.54, 8.541, -12.549], [-1.083, 1.234, -12.148], [-7.073, 5.92, -12.048], [-6.429, 0.3, -11.868], [-4.739, 5.162, -12.041], [-5.988, -2.432, -11.262], [-2.278, 3.248, -11.176], [-3.897, -1.065, -11.171], [-8.4, -2.227, -11.139], [-4.278, 7.391, -11.013], [-8.963, 0.142, -10.886], [-4.68, 2.837, -10.928], [-9.109, 2.655, -10.742], [-6.912, 3.833, -10.652], [-6.013, -3.274, -8.869], [-3.966, -0.063, -8.782], [-2.0, 3.439, -8.727], [-8.088, 0.017, -8.601], [0.002, 0.017, -8.597], [-3.993, 6.994, -8.57], [-5.996, 3.476, -8.434], [-8.04, 4.773, -7.907], [-2.038, 1.148, -7.833], [-5.992, 1.099, -7.815], [-8.034, -2.312, -7.789], [-3.944, 4.648, -7.783], [-4.016, -2.305, -7.764], [-2.003, 8.161, -7.716], [-8.027, -2.317, -5.325], [-2.007, 8.11, -5.325], [-6.02, 1.158, -5.325], [-8.027, 4.634, -5.325], [-2.007, 1.158, -5.325], [-4.013, 4.634, -5.325], [-4.013, -2.317, -5.325], [-6.02, -1.158, -4.506], [-8.027, 2.317, -4.506], [-4.013, 2.317, -4.506], [-6.02, 5.793, -4.506], [-8.027, -4.634, -4.506], [-2.007, 5.793, -4.506], [-2.007, -1.158, -4.506], [-6.02, -1.158, -2.048], [-8.027, 2.317, -2.048], [-4.013, 2.317, -2.048], [-6.02, 5.793, -2.048], [-8.027, -4.634, -2.048], [-2.007, 5.793, -2.048], [-2.007, -1.158, -2.048], [-4.013, 0.0, -1.229], [-6.02, 3.476, -1.229], [-2.007, 3.476, -1.229], [-4.013, 6.951, -1.229], [-6.02, -3.476, -1.229], [-8.027, 0.0, -1.229], [-2.007, 10.427, -1.229], [-4.013, 0.0, 1.229], [-6.02, 3.476, 1.229], [-2.007, 3.476, 1.229], [-4.013, 6.951, 1.229], [-6.02, -3.476, 1.229], [-8.027, 0.0, 1.229], [0.0, 0.0, 1.229], [-2.007, 1.158, 2.048], [-4.013, 4.634, 2.048], [-8.027, -2.317, 2.048], [-2.007, 8.11, 2.048], [-4.013, -2.317, 2.048], [-6.02, 1.158, 2.048], [-8.027, 4.634, 2.048], [-2.007, 1.158, 4.506], [-4.013, 4.634, 4.506], [-8.027, -2.317, 4.506], [-2.007, 8.11, 4.506], [-4.013, -2.317, 4.506], [-6.02, 1.158, 4.506], [-8.027, 4.634, 4.506], [-8.027, -4.634, 5.325], [-2.007, 5.793, 5.325], [-6.02, -1.158, 5.325], [-8.027, 2.317, 5.325], [-2.007, -1.158, 5.325], [-4.013, 2.317, 5.325], [-6.02, 5.793, 5.325], [-4.001, 2.334, 7.728], [-7.975, -4.539, 7.778], [-7.996, 2.361, 7.794], [-5.982, -1.157, 7.785], [-1.92, 5.839, 7.831], [-1.949, -1.116, 7.805], [-6.071, 5.772, 7.885], [-7.935, 0.061, 8.589], [-3.986, 0.027, 8.564], [-7.997, -6.861, 8.577], [-2.028, 3.392, 8.672], [-5.974, 3.372, 8.756], [-6.021, -3.409, 8.794], [-4.033, 6.848, 8.781], [-2.186, -1.642, 10.363], [-2.602, 5.265, 10.35], [-5.786, 5.103, 10.695], [-3.986, 0.958, 10.865], [-7.996, -0.013, 10.969], [-0.411, 0.732, 10.948], [-2.047, 2.587, 11.113], [-6.116, 2.287, 11.122], [-6.053, -3.54, 11.258], [-2.311, 7.65, 11.447], [-4.111, 3.76, 11.949], [-7.954, 4.214, 11.643], [-6.096, -1.114, 12.026], [-8.387, -2.554, 11.54], [-5.429, 7.187, 12.01], [-3.756, -0.798, 12.578], [-8.429, 2.023, 12.813], [-1.074, -0.692, 12.84], [-3.368, 6.002, 12.939], [-6.959, 5.544, 13.502], [-8.193, -1.055, 13.549], [-6.183, 2.041, 13.656], [-2.37, 1.681, 13.717], [-4.451, 3.667, 14.409], [-6.949, -3.294, 14.341], [-9.066, 3.92, 14.617], [-5.076, 7.456, 14.565], [-2.124, 7.8, 14.611], [-4.318, -0.85, 14.987], [-1.838, 4.591, 15.204], [-5.981, 5.303, 15.776], [-1.81, -0.467, 15.515], [-5.494, 1.146, 15.764], [-8.77, -4.831, 15.946], [-8.172, 4.699, 17.058], [-5.186, -2.938, 16.444], [-8.121, 2.033, 17.467], [-9.394, -0.214, 16.88], [-6.762, -0.785, 17.221], [-5.804, 3.38, 17.401], [-3.269, 2.222, 17.004], [-3.762, 5.085, 17.008], [-4.066, 7.748, 17.192], [-3.934, -0.566, 17.423], [-7.358, -3.661, 17.63], [-4.279, 6.199, 19.595], [-8.3, 2.589, 20.339], [-3.212, 0.929, 19.518], [-7.306, -2.651, 19.908], [-1.775, 5.296, 19.112], [-5.809, 1.783, 19.596], [-0.773, 0.148, 18.181], [-4.813, -3.481, 19.288], [-2.225, 8.134, 19.247], [-6.32, 4.445, 19.961], [-1.267, 2.646, 19.1], [-5.267, -0.862, 19.758], [-2.751, -1.623, 19.654], [-6.927, -5.324, 19.873], [-3.818, 3.574, 19.423], [-7.837, 0.013, 19.644], [-2.064, 3.998, 21.611], [-6.178, 0.5, 22.001], [-2.936, 9.231, 21.697], [-7.098, 5.725, 22.256], [-7.781, -3.821, 22.882], [-3.496, -0.304, 22.148], [-8.611, 1.328, 22.82], [-4.509, 4.887, 22.427], [-8.136, -1.273, 22.142], [-4.119, 2.276, 21.857], [-9.162, 4.043, 22.493], [-5.044, 7.475, 22.084], [-2.508, 6.611, 21.734], [-6.591, 3.107, 22.569], [-1.46, 1.418, 21.584], [-5.608, -2.138, 22.186]]}, "structure_relaxed_in_r2scan": {"lattice_angstrom": [[-2.007, 10.427, 0.0], [-8.027, -6.951, 0.0], [-4.98, -1.298, 41.736]], "species": ["In", "In", "In", "Pt", "In", "Pt", "Pt", "Pt", "Pt", "Pt", "Pt", "Pt", "Pt", "Ge", "Ge", "Pt", "Pt", "Ge", "Pt", "Ge", "In", "In", "In", "Pt", "Pt", "Ge", "Pt", "Pt", "Pt", "Pt", "Ge", "Pt", "Ge", "Ge", "In", "Pt", "Pt", "Pt", "Ge", "Ge", "Ge", "Pt", "Ge", "Ge", "Pt", "Ge", "Ge", "Ge", "Ge", "Ge", "Ge", "Ge", "Ge", "Ge", "Ge", "Ge", "Ge", "Ge", "Ge", "Ge", "Ge", "Ge", "Ge", "Ge", "Ge", "Ge", "Ge", "Ge", "Ge", "Ge", "Ge", "Ge", "Ge", "Ge", "Ge", "Ge", "Ge", "Ge", "Ge", "Ge", "Ge", "Ge", "Ge", "Ge", "Ge", "Ge", "Ge", "Ge", "Ge", "Ge", "Ge", "Ge", "Ge", "Ge", "Ge", "Ge", "Ge", "Ge", "Ge", "Ge", "Ge", "Ge", "Ge", "Ge", "Ge", "Ge", "Ge", "Ge", "Ge", "Ge", "Ge", "Ge", "Ge", "Ge", "Ge", "Ge", "Ge", "Ge", "Ge", "Ge", "Ge", "Ge", "Ge", "Ge", "Ge", "Ge", "Ge", "Ge", "Ge", "Pt", "Pt", "Pt", "Ge", "Pt", "Ge", "Pt", "Pt", "Pt", "Ge", "Ge", "Ge", "Ge", "Ge", "Ge", "Pt", "Pt", "Pt", "Pt", "Pt", "Pt", "Ge", "In", "Pt", "In", "In", "Pt", "In", "Ge", "In", "Ge", "Pt", "Pt", "Pt", "Pt", "Pt", "In", "Pt", "In", "Pt", "In", "Pt", "In", "Pt", "Ge", "Pt", "Pt", "Pt", "Pt", "In", "In", "In", "In", "Pt", "Pt", "Pt", "Pt", "Pt", "Pt", "Pt", "Pt", "Pt", "Pt", "Pt", "Pt", "In", "In", "In", "In", "Pt", "Pt", "Pt", "Pt", "Pt", "Pt", "Pt", "Pt"], "cartesian_positions_angstrom": [[-5.774, -2.761, -17.5], [-3.155, 5.172, -16.687], [-1.854, 0.274, -17.215], [-8.001, -4.588, -17.417], [-6.264, 2.218, -17.508], [-2.924, 8.109, -17.064], [-6.469, 4.948, -17.398], [-4.558, -0.264, -17.24], [-8.389, -2.065, -16.615], [-8.992, 3.17, -17.181], [-8.297, 0.548, -17.063], [-3.554, 2.285, -16.185], [-5.378, 7.164, -16.058], [-8.358, 5.091, -15.739], [-1.173, 2.923, -15.29], [-1.752, 6.635, -14.864], [-0.499, 0.488, -14.783], [-3.612, 8.488, -14.773], [-5.988, 0.72, -15.166], [-4.379, -1.278, -14.901], [-7.335, -1.412, -14.259], [-5.564, 4.772, -14.708], [-8.359, 2.029, -14.611], [-5.501, -3.539, -14.235], [-2.992, 3.901, -13.967], [-4.04, 1.615, -13.846], [-2.73, -0.295, -13.169], [-7.991, -3.736, -13.06], [-8.653, 4.164, -12.768], [-6.128, 2.599, -13.098], [-2.404, 5.978, -12.626], [-2.529, 8.502, -12.546], [-1.067, 1.165, -12.155], [-7.018, 5.901, -11.973], [-6.384, 0.288, -11.705], [-4.666, 5.141, -12.049], [-6.004, -2.487, -11.183], [-2.255, 3.192, -11.215], [-3.925, -1.086, -11.121], [-8.423, -2.245, -11.042], [-4.258, 7.392, -11.02], [-8.935, 0.128, -10.888], [-4.644, 2.766, -10.998], [-9.081, 2.663, -10.784], [-6.851, 3.771, -10.726], [-6.011, -3.282, -8.784], [-3.962, -0.032, -8.76], [-2.008, 3.45, -8.737], [-8.085, 0.022, -8.578], [0.037, 0.015, -8.614], [-4.003, 6.991, -8.571], [-6.05, 3.506, -8.452], [-8.054, 4.782, -7.82], [-2.003, 1.152, -7.848], [-6.002, 1.125, -7.816], [-8.04, -2.308, -7.783], [-3.969, 4.64, -7.804], [-4.004, -2.284, -7.758], [-2.008, 8.158, -7.726], [-8.027, -2.317, -5.325], [-2.007, 8.11, -5.325], [-6.02, 1.158, -5.325], [-8.027, 4.634, -5.325], [-2.007, 1.158, -5.325], [-4.013, 4.634, -5.325], [-4.013, -2.317, -5.325], [-6.02, -1.158, -4.506], [-8.027, 2.317, -4.506], [-4.013, 2.317, -4.506], [-6.02, 5.793, -4.506], [-8.027, -4.634, -4.506], [-2.007, 5.793, -4.506], [-2.007, -1.158, -4.506], [-6.02, -1.158, -2.048], [-8.027, 2.317, -2.048], [-4.013, 2.317, -2.048], [-6.02, 5.793, -2.048], [-8.027, -4.634, -2.048], [-2.007, 5.793, -2.048], [-2.007, -1.158, -2.048], [-4.013, 0.0, -1.229], [-6.02, 3.476, -1.229], [-2.007, 3.476, -1.229], [-4.013, 6.951, -1.229], [-6.02, -3.476, -1.229], [-8.027, 0.0, -1.229], [-2.007, 10.427, -1.229], [-4.013, 0.0, 1.229], [-6.02, 3.476, 1.229], [-2.007, 3.476, 1.229], [-4.013, 6.951, 1.229], [-6.02, -3.476, 1.229], [-8.027, 0.0, 1.229], [0.0, 0.0, 1.229], [-2.007, 1.158, 2.048], [-4.013, 4.634, 2.048], [-8.027, -2.317, 2.048], [-2.007, 8.11, 2.048], [-4.013, -2.317, 2.048], [-6.02, 1.158, 2.048], [-8.027, 4.634, 2.048], [-2.007, 1.158, 4.506], [-4.013, 4.634, 4.506], [-8.027, -2.317, 4.506], [-2.007, 8.11, 4.506], [-4.013, -2.317, 4.506], [-6.02, 1.158, 4.506], [-8.027, 4.634, 4.506], [-8.027, -4.634, 5.325], [-2.007, 5.793, 5.325], [-6.02, -1.158, 5.325], [-8.027, 2.317, 5.325], [-2.007, -1.158, 5.325], [-4.013, 2.317, 5.325], [-6.02, 5.793, 5.325], [-4.011, 2.404, 7.72], [-7.964, -4.498, 7.782], [-8.018, 2.375, 7.789], [-5.995, -1.106, 7.786], [-1.926, 5.864, 7.815], [-1.979, -0.979, 7.798], [-6.093, 5.827, 7.866], [-7.957, 0.078, 8.607], [-4.03, 0.115, 8.596], [-7.983, -6.831, 8.583], [-2.021, 3.4, 8.687], [-6.003, 3.418, 8.715], [-6.021, -3.353, 8.796], [-4.015, 6.833, 8.778], [-2.057, -1.583, 10.258], [-2.624, 5.255, 10.343], [-5.828, 5.173, 10.603], [-4.06, 1.008, 10.922], [-7.925, 0.047, 10.994], [-0.477, 0.761, 10.948], [-2.098, 2.607, 11.143], [-6.13, 2.363, 11.093], [-6.061, -3.527, 11.247], [-2.227, 7.673, 11.381], [-4.153, 3.845, 11.909], [-7.979, 4.242, 11.555], [-6.062, -1.137, 11.998], [-8.392, -2.491, 11.52], [-5.358, 7.21, 11.906], [-3.732, -0.844, 12.525], [-8.388, 2.097, 12.818], [-1.062, -0.73, 12.794], [-3.312, 6.078, 12.896], [-6.964, 5.504, 13.459], [-8.174, -1.033, 13.568], [-6.127, 2.194, 13.611], [-2.411, 1.644, 13.717], [-4.473, 3.905, 14.365], [-6.948, -3.306, 14.254], [-9.033, 3.93, 14.65], [-5.078, 7.409, 14.531], [-2.046, 7.809, 14.6], [-4.241, -0.877, 14.946], [-1.842, 4.585, 15.18], [-6.049, 5.32, 15.808], [-1.669, -0.512, 15.507], [-5.179, 1.268, 15.583], [-8.745, -4.799, 15.899], [-8.17, 4.742, 17.109], [-5.25, -2.875, 16.368], [-8.134, 2.088, 17.549], [-9.313, -0.207, 16.877], [-6.646, -0.62, 17.042], [-5.782, 3.368, 17.413], [-3.184, 2.269, 17.092], [-3.746, 5.093, 17.02], [-4.027, 7.738, 17.154], [-3.848, -0.491, 17.385], [-7.358, -3.586, 17.566], [-4.274, 6.176, 19.611], [-8.276, 2.55, 20.444], [-3.2, 0.905, 19.599], [-7.267, -2.689, 19.867], [-1.767, 5.275, 19.094], [-5.787, 1.747, 19.578], [-0.741, 0.129, 18.203], [-4.8, -3.546, 19.184], [-2.185, 8.102, 19.232], [-6.309, 4.402, 20.006], [-1.237, 2.614, 19.078], [-5.228, -0.917, 19.739], [-2.713, -1.64, 19.607], [-6.921, -5.362, 19.967], [-3.828, 3.553, 19.46], [-7.779, -0.025, 19.535], [-2.055, 3.94, 21.53], [-6.199, 0.494, 21.951], [-2.927, 9.168, 21.672], [-7.15, 5.68, 22.261], [-7.835, -3.847, 22.872], [-3.491, -0.352, 22.18], [-8.628, 1.252, 22.86], [-4.532, 4.835, 22.392], [-8.137, -1.3, 22.078], [-4.119, 2.231, 21.922], [-9.188, 3.969, 22.651], [-5.086, 7.422, 22.038], [-2.53, 6.542, 21.765], [-6.593, 3.058, 22.708], [-1.423, 1.351, 21.602], [-5.628, -2.17, 22.18]]}}], "notes_on_the_results": {"notes": ["at hole barriers under 0.02 eV the Fermi level is inside r²SCAN's own valence band, whose holes may hold the barrier up", "in all of its cells the two crystals have mixed, so the interface isn't abrupt: the barrier there is that of the mixed layer found, and not of the contact's own crystal and face, and the interface energy includes the heat of that reaction, as far as this thin cell and short search let it go", "the search could add or remove atoms at the chemical potentials given, as if from a reservoir, and the interface energy includes what that gained; had the two crystals been their only source, with pure elements left over, the same cells would give −1.10 J/m², or less if those elements reacted in turn"]}, "run_times": ["structure search with the learned potential PET-MAD, 2 runs (203 to 206 atoms): 1,021 to 1,030 s each on 16 vCPUs (AMD EPYC).", "r²SCAN relaxation in our DFT code, 2 runs (203 to 206 atoms): 225 to 408 s each on 60 vCPUs (AMD EPYC).", "r²SCAN single point in our DFT code (203 atoms): 1,353 s on 60 vCPUs (Intel Xeon).", "r²SCAN single point in our DFT code (206 atoms): 366 s on 60 vCPUs (AMD EPYC)."]}